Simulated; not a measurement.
{"formula": "Fe14GaGe", "space_group": "Cmmm", "property": "electric field gradients and quadrupole couplings", "method": {"name": "r²SCAN", "program": "dft", "known_error": "In our tests on 74 crystals, none a known magnet or with a U, 83 quadrupole couplings lay typically 10% from the measured ones, but small ones can be far off, and in four salts with nearly degenerate d orbitals Fe's Mössbauer splittings were mostly 1.6 to 3 times too large."}, "notes": ["The gradients are for atoms at rest. Vzz is the tensor's principal value of largest size. A coupling is the size of eQVzz/h, for the isotope's tabulated quadrupole moment Q (Stone, IAEA, INDC(NDS)-0833, 2021). A site's number counts its element's sites in the structure's order.", "The gradients are those of the magnetic state, whose order, uneven filling of the orbitals or slight distortion can give a site a gradient or an asymmetry that the structure's symmetry forbids. Where it makes a site's atoms differ, the largest is given. An NQR line leaves out the hyperfine field of that order, which would split it.", "The remaining notes are on the crystal's structure and ground state.", "r²SCAN puts the magnetic metals Cr, Fe and Co too low in energy beside many of their compounds, so one that has been made can seem unstable, most of all where that element is among its competing phases.", "r²SCAN can give a metal moments that are too large, or that the real one lacks, and can choose the wrong order."], "caution": "Some of these results are doubtful; see the notes after them.", "values": {"sites": {"Fe1": {"Vzz_1e21_V_per_m2": -0.5, "asymmetry": 0.51}, "Fe2": {"Vzz_1e21_V_per_m2": -0.48, "asymmetry": 0.29}, "Fe3": {"Vzz_1e21_V_per_m2": 1.52, "asymmetry": 0.51}, "Fe4": {"Vzz_1e21_V_per_m2": -6.26, "asymmetry": 0.6}, "Fe5": {"Vzz_1e21_V_per_m2": -2.01, "asymmetry": 0.6}, "Fe6": {"Vzz_1e21_V_per_m2": -3.52, "asymmetry": 0.64}, "Ga": {"Vzz_1e21_V_per_m2": 4.41, "asymmetry": 0.24, "Vzz_axis": "along a", "isotope": "69Ga", "quadrupole_coupling_size_MHz": 18.2, "highest_NQR_line_MHz": 9.21}, "Ge": {"Vzz_1e21_V_per_m2": 2.88, "asymmetry": 0.59, "isotope": "73Ge", "quadrupole_coupling_size_MHz": 13.7, "highest_NQR_line_MHz": 2.21}}}, "structure": {"cell": {"a": 5.994, "b": 8.007, "c": 7.979}, "sites": [["Fe", "2a", 0, 0, 0], ["Fe", "2b", 0.5, 0, 0], ["Fe", "4e", 0.25, 0.25, 0], ["Fe", "4f", 0.25, 0.25, 0.5], ["Fe", "8n", 0, 0.2503, 0.2537], ["Fe", "8o", 0.2498, 0, 0.2452], ["Ga", "2c", 0.5, 0, 0.5], ["Ge", "2d", 0, 0, 0.5]], "relaxed_in": "r²SCAN", "starting_structure": "a calculated one from the Alexandria database"}, "ground_state": {"method": "r²SCAN", "program": "dft", "energy_above_hull_meV_per_atom": 28, "magnetic_order": "ferromagnetic"}, "notes_on_the_results": {"notes": ["By Löwdin's projections, Ga's p orbital along the axis of Vzz holds 0.83 electrons, and the two across it 1.04 each on average. These counts move charge from anions to cations, so they compare only between sites with like neighbours, and to about 0.03 electron. In our tests such counts followed large changes of a gradient, but not always those of about 10%.", "At Fe1, Fe2, Fe3, Fe4, Fe5, Fe6 and Ge, a coarser mesh of k-points may change the gradient by up to a quarter, or by 0.04 × 10²¹ V/m² where it is small."]}, "run_times": {"this_property": ["r²SCAN single point with electric field gradients, 2 runs (16 atoms, spin-polarised): 68 s (500 k-points) and 1.7 min (960 k-points) on 16 vCPUs (AMD EPYC).", "r²SCAN single point (16 atoms, 1,152 k-points, spin-polarised): 2.7 min on 16 vCPUs (AMD EPYC).", "Together these used 89 vCPU-minutes."]}}